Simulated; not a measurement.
{"subject": "A step of wet etching: the Ti–N bond of Ti(OH)₃–NHTi(OH)₃, attacked in water by F⁻, with 3 further water molecules", "context": "The cluster is a free molecule that stands for one site of the oxidised surface of a nitride of Ti, with no lattice to hold it. A metal starts with at most four neighbours here, fewer than it has in many solids, and so may react far more easily than its film. Its levels include its uptake of water, which is taken to be fast, so they aren't like for like with a nonmetal's. It can take up only the case's own few waters, which it shares with any second metal, so it may still have too few. The etchant is met in ammonium fluoride and buffered HF. Clusters and etchants are crossed systematically, so this needn't be a workable etch, and one step's rate isn't a film's etch rate.", "cluster_smiles": "[OH][Ti]([OH])([OH])[NH:2][Ti:1]([OH])([OH])[OH]", "etchant_smiles": "[F-:3]", "numbered_atoms": "1 is the centre, 2 leaves it, and 3 or an atom like it attacks. Protons on N, O, S and halogens are free to move, so the names are of the starting forms.", "total_charge": -1, "method": {"search": "A learned potential (OrbMol-v2), with a correction for the solvent that we fitted to DFT, searched at random for the complexes, intermediates and saddles, with protons passing directly or by way of the other molecules. It kept only paths on which the named etchant breaks the named bond, though a water may bind the centre too, and which leave the cluster's other bonds whole. So an attack by another of the molecules, on another bond or on a capping group may be faster. It also left out structures with a further bridge to a metal, which can be much lower. Most of that search ran on a quicker network that we taught to copy the potential, which then refined the lowest. A second search tried more of the waters on each metal, and other ways of sharing them and their protons, at the minima and saddles of the likelier paths, and a third did so again at those that then seemed to decide the barrier. DFT converged those that seemed clearly lower, and ωB97M-V chose among them. B3LYP-D4 binds each of a metal's ligands about 10 kJ/mol more weakly than ωB97M-V. That, and its liking for H₃O⁺, were then allowed for in choosing those forms, the paths and the side wells. All structures are closed shells, so no path by way of radicals, or of the solid's own electrons and holes, was searched.", "structures_and_vibrations": "B3LYP-D4 in PySCF, in a C-PCM continuum of water with SMD's radii (but at least 2 Å for metals), then converged the lowest candidates, followed each saddle downhill to both its ends by relaxations in short steps, and gave the vibrations, by differences of its forces. Its basis is def2-SVP on H to F, and def2-TZVP on heavier atoms without the main groups' f functions, with diffuse functions on N, chalcogens and halogens. Every structure, vibration and energy here is from DFT or beyond. ", "energies": "Final energies are single points by PySCF, in the def2-TZVPD basis with density fitting, in SMD's continuum of water at 25 °C, with SMD18's radii for Br and I and at least 2 Å for each metal. Elements past Kr have def2's scalar-relativistic core potentials, and there is no other relativity, no spin–orbit coupling and no counterpoise correction. The second continuum is C-PCM, with 1.2 times the van der Waals radii (1.32 Å for H, and at least 2.4 Å for metals) and no surface tensions. The values in a vacuum are on the same structures. There most ions with two or more negative charges don't bind their last electrons, which only the basis holds in. CCSD(T) is a composite estimate of its basis limit in a vacuum, with ωB97M-V's solvation energy added: Hartree–Fock in quadruple zeta, MP2's correlation extrapolated from triple and quadruple zeta (both by PySCF), and Psi4's DLPNO-CCSD(T) less its local MP2 in triple zeta, with its normal cut-offs, but for a tight one on pairs and looser ones on triples. The bases are jun-cc-pV(n+d)Z for H, B to F and Al to Cl, cc-pwCVnZ for the d block, and aug-cc-pwCVnZ less its highest diffuse shell for the heavier p block, with core potentials from Cu on. The d block's outer cores and the heavier p block's d shells are correlated, and other cores are frozen. On 14 small reactions of ours, the local approximation was 0.014 eV (0.6% of their mean size) from canonical CCSD(T) on average, and at most 0.04 eV (3%), and bound every complex a little too weakly.", "charges_and_bond_orders": "Charges, Wiberg's bond orders (both in intrinsic atomic orbitals) and frontier levels are ωB97M-V's in SMD. Atoms are numbered by their lines in that point's own structure, and angles are in degrees.", "free_energies": "A free energy adds to each method's energy the zero-point and thermal terms of a rigid rotor and harmonic oscillator, with Grimme's free-rotor entropy for soft modes, at 1 mol/L. Each state is the lowest arrangement that was found for it, with no symmetry number or entropy of conformers, so values are for one bond. Changes of conformer and of hydrogen bonds, the moves of protons away from an intermediate's centre or within the reactants' and products' complexes, and a metal's uptake of water are all taken to be fast.", "barriers_and_rates": "The barrier is the largest rise in free energy along the path, from the separate reactants, their complex, or any intermediate that is reached before that rise's top. B3LYP-D4, with estimated thermal terms, judges which minima off the path are so reached. But where such a minimum seemed deep enough to raise the barrier, and its way in lay within about 30 kJ/mol of that top, ωB97M-V at 25 °C settles it for all methods. Every method's barrier is along the path that is lowest by ωB97M-V, which needn't be its own lowest. Rates are Eyring's, with no tunnelling or recrossing. The continuum is that of pure water at 25 °C at every temperature, which is a rough stand-in for a hot or concentrated bath, and its own entropy is counted in the energy. Bringing molecules together costs a gas's entropy here, so a barrier from the separate reactants probably grows too fast with temperature, by roughly 15 kJ/mol in 100 K, and these rates give no reliable activation energy."}, "known_errors": "These calculations missed their check against measurements, in every method. On 31 measured rates of molecules in water, ωB97M-V's barriers are 13 kJ/mol (17%) off on average, which is over a hundredfold in rate. It orders 49 of 53 clearly different pairs of molecules' rates rightly, but its differences are about as far off as the measured ones are large. Against 19 etch rates of Si, Ge and their compounds, each taken as one site's barrier, it's 27 kJ/mol (30%) off, and orders only 16 of 21 clear pairs rightly, so it doesn't predict selectivities. Its 22 activation energies are 30 kJ/mol (51%) too low on average. No molecule tested an oxidation, fluoride's attack on Si, or any bond of Si or Ge but Si–O, and nothing tested HfO₂, ZrO₂, a low-k film or any III–V compound but AlN. For metals, ωB97M-V's barriers are 15 kJ/mol (29%) too low on average for eight exchanges on dissolved Al and Ga. Against nine etch rates of metals' oxides they are 44 (54%) too low, and order only 8 of 14 clear pairs rightly. In our own tests, three new searches in place of the one, with an earlier and less thorough way of following them up, moved 102 barriers by 4 kJ/mol (6%) on average, 13 of them by over 10, and by at most 26. Converging and vibrating the structures again in a triple-zeta basis on every atom moved 21 smaller cases' barriers by 1.2 kJ/mol (1.4%) on average, and by at most 4. The forces leave out the grid's response. Adding it, on a finer grid, moved 34 structures' free energies by 0.3 kJ/mol on average (0.4% of a typical barrier), and by at most 3.", "separate_reactants": {"about": "The zero of every level is the cluster alone at 1 mol/L, and the etchant together with its waters at 1 mol/L, each in the continuum. The cluster's form has NH₂(Ti)(Ti) and O(Ti) in place of the named form's NH(Ti)(Ti) and OH(Ti), since none was found that is clearly lower by ωB97M-V. Its metal has taken up no more water there, so the other levels include any that it then binds.", "cluster": {"centre": "Ti6", "centre's_charge": 1.41, "centre's_neighbours": [{"atoms": "Ti6–N5", "group": "NH₂(Ti), which leaves", "length_ang": 2.113, "bond_order": 0.47, "charge": -0.95, "hydrogen_bonds_accepted": 0}, {"atoms": "Ti6–O7", "group": "OH", "length_ang": 1.856, "bond_order": 0.87, "charge": -0.85, "hydrogen_bonds_accepted": 0, "angle_from_the_leaving_atom": 108}, {"atoms": "Ti6–O8", "group": "O", "length_ang": 1.656, "bond_order": 1.83, "charge": -0.77, "hydrogen_bonds_accepted": 0, "angle_from_the_leaving_atom": 107}, {"atoms": "Ti6–O9", "group": "OH", "length_ang": 1.886, "bond_order": 0.77, "charge": -0.84, "hydrogen_bonds_accepted": 1, "angle_from_the_leaving_atom": 105}], "highest_filled_eV": -11.114, "lowest_empty_eV": 0.473}, "etchant_with_its_waters": {"molecules": "F⁻ + 3 H₂O", "highest_filled_eV": -11.043, "imaginary_modes_counted_as_real_per_cm": ["44i"]}}, "mechanism": "binding first: the metal takes a new group, beside its waters or in place of one, and the bond breaks afterwards", "lowest_path_found": [{"point": "the reactants' complex", "molecules": "Ti₂H₁₃NO₉ + F⁻", "free_energy_at_25_C_kJ_per_mol": {"ωB97M-V": -21.5, "PBE0-D3(BJ)": -9.0, "r²SCAN-D4": -30.0, "LC-ωPBE-D3(BJ)": -10.7, "ωB97M-V in C-PCM": -42.8}, "energy_without_thermal_terms_by_ωB97M-V_kJ_per_mol": -114.1, "centre": "Ti6", "centre's_charge": 1.38, "centre's_neighbours": [{"atoms": "Ti6–N5", "group": "NH₂(Ti), which leaves", "length_ang": 2.097, "bond_order": 0.51, "charge": -0.96, "hydrogen_bonds_accepted": 0}, {"atoms": "Ti6–O3", "group": "OH", "length_ang": 1.941, "bond_order": 0.66, "charge": -0.84, "hydrogen_bonds_accepted": 1, "angle_from_the_leaving_atom": 87}, {"atoms": "Ti6–O7", "group": "OH₂", "length_ang": 2.186, "bond_order": 0.3, "charge": -0.74, "hydrogen_bonds_accepted": 0, "angle_from_the_leaving_atom": 83}, {"atoms": "Ti6–O8", "group": "O", "length_ang": 1.669, "bond_order": 1.8, "charge": -0.78, "hydrogen_bonds_accepted": 0, "angle_from_the_leaving_atom": 115}, {"atoms": "Ti6–O9", "group": "OH", "length_ang": 1.929, "bond_order": 0.66, "charge": -0.89, "hydrogen_bonds_accepted": 1, "angle_from_the_leaving_atom": 123}]}, {"point": "saddle 1", "what": "Between the two ends of its descents, Ti6–F10 forms.", "unstable_mode_per_cm": "187i", "that_mode_mostly_changes": ["Ti6–F10"], "free_energy_at_25_C_kJ_per_mol": {"ωB97M-V": -9.1, "PBE0-D3(BJ)": 1.9, "r²SCAN-D4": -15.1, "LC-ωPBE-D3(BJ)": 0.3, "ωB97M-V in C-PCM": -19.1}, "energy_without_thermal_terms_by_ωB97M-V_kJ_per_mol": -103.3, "centre": "Ti6", "centre's_charge": 1.38, "centre's_neighbours": [{"atoms": "Ti6–N5", "group": "NH₂(Ti), which leaves", "length_ang": 2.157, "bond_order": 0.46, "charge": -0.95, "hydrogen_bonds_accepted": 0}, {"atoms": "Ti6–O7", "group": "OH", "length_ang": 1.882, "bond_order": 0.86, "charge": -0.85, "hydrogen_bonds_accepted": 0, "angle_from_the_leaving_atom": 94}, {"atoms": "Ti6–O8", "group": "O", "length_ang": 1.654, "bond_order": 1.9, "charge": -0.71, "hydrogen_bonds_accepted": 0, "angle_from_the_leaving_atom": 101}, {"atoms": "Ti6–O9", "group": "OH₂", "length_ang": 2.212, "bond_order": 0.28, "charge": -0.71, "hydrogen_bonds_accepted": 0, "angle_from_the_leaving_atom": 159}, {"atoms": "Ti6–F10", "group": "F", "length_ang": 2.39, "bond_order": 0.16, "charge": -0.7, "hydrogen_bonds_accepted": 2, "angle_from_the_leaving_atom": 93}, {"atoms": "Ti6–O12", "group": "OH₂", "length_ang": 2.161, "bond_order": 0.32, "charge": -0.74, "hydrogen_bonds_accepted": 0, "angle_from_the_leaving_atom": 85}]}, {"point": "intermediate 1", "what": "an intermediate with the bond whole, and a new group other than water on the metal", "molecules": "Ti₂H₉NO₇F⁻ + 2 H₂O", "free_energy_at_25_C_kJ_per_mol": {"ωB97M-V": -46.9, "PBE0-D3(BJ)": -38.9, "r²SCAN-D4": -53.0, "LC-ωPBE-D3(BJ)": -40.7, "ωB97M-V in C-PCM": -65.8}, "energy_without_thermal_terms_by_ωB97M-V_kJ_per_mol": -142.0, "centre": "Ti6", "centre's_charge": 1.42, "centre's_neighbours": [{"atoms": "Ti6–N5", "group": "NH₂(Ti), which leaves", "length_ang": 2.153, "bond_order": 0.44, "charge": -0.96, "hydrogen_bonds_accepted": 0}, {"atoms": "Ti6–O7", "group": "OH₂", "length_ang": 2.136, "bond_order": 0.34, "charge": -0.74, "hydrogen_bonds_accepted": 0, "angle_from_the_leaving_atom": 82}, {"atoms": "Ti6–O8", "group": "O", "length_ang": 1.657, "bond_order": 1.85, "charge": -0.75, "hydrogen_bonds_accepted": 0, "angle_from_the_leaving_atom": 105}, {"atoms": "Ti6–O9", "group": "OH", "length_ang": 1.928, "bond_order": 0.69, "charge": -0.85, "hydrogen_bonds_accepted": 1, "angle_from_the_leaving_atom": 87}, {"atoms": "Ti6–F10", "group": "F", "length_ang": 1.887, "bond_order": 0.6, "charge": -0.62, "hydrogen_bonds_accepted": 0, "angle_from_the_leaving_atom": 143}]}, {"point": "saddle 2", "what": "Between the two ends of its descents, Ti6–N5 breaks.", "unstable_mode_per_cm": "96i", "that_mode_mostly_changes": ["N5–Ti6"], "free_energy_at_25_C_kJ_per_mol": {"ωB97M-V": -22.1, "PBE0-D3(BJ)": -16.1, "r²SCAN-D4": -32.3, "LC-ωPBE-D3(BJ)": -9.6, "ωB97M-V in C-PCM": -46.4}, "energy_without_thermal_terms_by_ωB97M-V_kJ_per_mol": -106.6, "centre": "Ti6", "centre's_charge": 1.46, "centre's_neighbours": [{"atoms": "Ti6–N5", "group": "NH₂(Ti), which leaves", "length_ang": 3.055, "bond_order": 0.07, "charge": -0.92, "hydrogen_bonds_accepted": 0}, {"atoms": "Ti6–O7", "group": "O", "length_ang": 1.687, "bond_order": 1.61, "charge": -0.8, "hydrogen_bonds_accepted": 1, "angle_from_the_leaving_atom": 77}, {"atoms": "Ti6–O8", "group": "OH", "length_ang": 1.877, "bond_order": 0.78, "charge": -0.85, "hydrogen_bonds_accepted": 1, "angle_from_the_leaving_atom": 79}, {"atoms": "Ti6–O9", "group": "OH", "length_ang": 1.888, "bond_order": 0.75, "charge": -0.85, "hydrogen_bonds_accepted": 1, "angle_from_the_leaving_atom": 74}, {"atoms": "Ti6–F10", "group": "F", "length_ang": 1.852, "bond_order": 0.68, "charge": -0.58, "hydrogen_bonds_accepted": 0, "angle_from_the_leaving_atom": 175}]}, {"point": "the products' complex", "molecules": "TiH₉NO₅ + TiH₄O₄F⁻", "free_energy_at_25_C_kJ_per_mol": {"ωB97M-V": -98.0, "PBE0-D3(BJ)": -82.4, "r²SCAN-D4": -109.7, "LC-ωPBE-D3(BJ)": -84.0, "ωB97M-V in C-PCM": -121.0}, "energy_without_thermal_terms_by_ωB97M-V_kJ_per_mol": -183.1, "centre": "Ti6", "centre's_charge": 1.46, "centre's_neighbours": [{"atoms": "Ti6–N5", "group": "NH₃(Ti), which leaves", "length_ang": 6.074, "bond_order": 0, "charge": -0.8, "hydrogen_bonds_accepted": 0}, {"atoms": "Ti6–O7", "group": "OH", "length_ang": 1.901, "bond_order": 0.79, "charge": -0.89, "hydrogen_bonds_accepted": 0}, {"atoms": "Ti6–O8", "group": "O", "length_ang": 1.689, "bond_order": 1.62, "charge": -0.8, "hydrogen_bonds_accepted": 1}, {"atoms": "Ti6–O9", "group": "OH", "length_ang": 1.943, "bond_order": 0.62, "charge": -0.89, "hydrogen_bonds_accepted": 1}, {"atoms": "Ti6–F10", "group": "F", "length_ang": 1.889, "bond_order": 0.59, "charge": -0.62, "hydrogen_bonds_accepted": 0}, {"atoms": "Ti6–O12", "group": "OH₂", "length_ang": 2.197, "bond_order": 0.28, "charge": -0.75, "hydrogen_bonds_accepted": 0}]}], "barrier": {"at_25_C_kJ_per_mol": {"ωB97M-V": 24.8, "PBE0-D3(BJ)": 22.8, "r²SCAN-D4": 20.7, "LC-ωPBE-D3(BJ)": 31.1, "ωB97M-V in C-PCM": 23.7}, "range_over_the_methods_kJ_per_mol": 10.4, "that_range_as_percent_of_ωB97M-V's_barrier": 42, "by_ωB97M-V_it_runs": "from intermediate 1 to saddle 2", "its_parts_by_ωB97M-V_kJ_per_mol": {"energy_in_a_vacuum": 18.4, "the_continuum": 16.9, "zero_point_energy": -9.8, "thermal_enthalpy": -0.1, "minus_T_times_entropy": -0.6}, "the_same_rise_by_the_structures'_B3LYP-D4_kJ_per_mol": 27.2}, "rates": [{"celsius": 25, "barrier_by_ωB97M-V_kJ_per_mol": 24.8, "log10_of_the_rate_per_second_with_1_mol_per_L_of_etchant": {"ωB97M-V": 8.4, "PBE0-D3(BJ)": 8.8, "r²SCAN-D4": 9.2, "LC-ωPBE-D3(BJ)": 7.3, "ωB97M-V in C-PCM": 8.6}}, {"celsius": 80, "barrier_by_ωB97M-V_kJ_per_mol": 24.6, "log10_of_the_rate_per_second_with_1_mol_per_L_of_etchant": {"ωB97M-V": 9.2, "PBE0-D3(BJ)": 9.5, "r²SCAN-D4": 9.8, "LC-ωPBE-D3(BJ)": 8.3, "ωB97M-V in C-PCM": 9.4}}], "net_reaction": {"about": "That bond's reaction with the neutral reagent, between separate molecules in the continuum with no explicit water, each at 1 mol/L but for water, which is pure. The form of [OH][Ti]([OH])([OH])[NH][Ti]([OH])([OH])[OH] that is used has NH₂(Ti)(Ti) and O(Ti) in place of the named form's NH(Ti)(Ti) and OH(Ti), since none was found that is clearly lower by ωB97M-V. The form of [NH2][Ti]([OH])([OH])[OH] that is used has NH₃(Ti) and O(Ti) in place of the named form's NH₂(Ti) and OH(Ti), since none was found that is clearly lower by ωB97M-V. Against eight measured equilibria, ωB97M-V's net reactions are 28 kJ/mol (109%) too favourable for the four in which HF replaces a borate's OH, and 6 (47%) off on average for the rest. Against the NBS tables (Wagman et al., J. Phys. Chem. Ref. Data 11, Suppl. 2, 1982), ωB97M-V in SMD hydrates a lone HF 14 kJ/mol (43%) too weakly, and a water 4 kJ/mol (16%) too strongly, which by itself makes the side with HF too high.", "smiles": "F + [OH][Ti]([OH])([OH])[NH][Ti]([OH])([OH])[OH] >> [NH2][Ti]([OH])([OH])[OH] + [OH][Ti]([OH])([OH])[F]", "free_energy_at_25_C_kJ_per_mol": {"ωB97M-V": -124.3, "PBE0-D3(BJ)": -119.4, "r²SCAN-D4": -127.7, "LC-ωPBE-D3(BJ)": -125.2, "CCSD(T)": -113.6, "ωB97M-V in C-PCM": -127.6}, "energy_without_thermal_terms_by_ωB97M-V_kJ_per_mol": -107.8}, "starts_in_the_search": 11030, "series": ["M(OH)₃–NHM(OH)₃, in which what changes is the element M", "Ti(OH)₂–NHTi(OH)₃, with OH or OOH on the centre, in which what changes is the number of OOH groups on the centre", "Ti(OH)₃–NHTi(OH)₃ with each etchant"], "structures_ang": {"the separate cluster": ["O -1.784 1.946 2.010", "Ti -0.697 1.406 0.672", "O -1.638 1.159 -0.832", "O 0.791 2.394 0.496", "N 0.000 -0.473 1.007", "Ti 0.756 -1.476 -0.692", "O 0.204 -3.247 -0.620", "O 2.405 -1.331 -0.642", "O 0.018 -0.562 -2.168", "H -1.512 2.512 2.752", "H -1.165 0.615 -1.519", "H 1.281 2.616 -0.314", "H 0.718 -0.446 1.741", "H 0.811 -3.989 -0.480", "H -0.771 -1.042 1.382", "H 0.583 -0.082 -2.792"], "the reactants' complex": ["O 0.170 0.520 2.221", "Ti 1.374 0.968 0.486", "O -2.208 -0.203 1.569", "O 1.148 -1.260 0.119", "N -0.651 1.160 -0.296", "Ti -1.961 -0.477 -0.336", "O -1.077 -0.789 -2.310", "O -3.462 -0.171 -0.997", "O -1.387 -2.292 -0.020", "F 1.411 -1.187 -2.459", "O 1.539 2.751 0.888", "O 2.056 0.988 -1.199", "O 2.813 0.379 1.565", "H -1.409 -2.942 -0.737", "H -2.924 0.373 1.873", "H -0.079 -0.948 -2.406", "H -1.086 1.900 0.262", "H -1.313 -0.117 -2.967", "H -0.525 1.561 -1.228", "H 1.330 -1.385 -0.853", "H -0.794 0.226 2.080", "H 0.291 -1.738 0.246", "H 1.884 0.236 -1.831", "H 1.382 3.108 1.777", "H 2.904 -0.577 1.691", "H 0.572 -0.084 2.863"], "saddle 1": ["O 1.164 1.349 1.625", "Ti 2.032 0.740 0.300", "O 3.535 1.745 -0.120", "O 2.448 -1.054 0.477", "N 0.658 0.741 -1.231", "Ti -0.861 -0.780 -1.413", "O 0.245 -1.937 -2.403", "O -1.816 -0.128 -2.596", "O -2.234 -2.410 -0.820", "F 0.015 -2.076 0.395", "O -1.084 2.730 0.890", "O -1.811 0.210 0.256", "O -0.565 -0.649 2.509", "H -1.735 -2.755 -0.052", "H 3.750 2.592 0.300", "H 1.623 -1.601 0.539", "H 0.167 1.641 -1.220", "H 0.867 -2.450 -1.862", "H 1.164 0.716 -2.123", "H -3.106 -2.143 -0.486", "H -0.218 2.342 1.180", "H -0.857 3.355 0.184", "H -1.510 -0.124 1.142", "H -1.669 1.191 0.327", "H -0.279 -1.329 1.847", "H 0.079 0.083 2.356"], "intermediate 1": ["O 1.465 -1.402 -0.768", "Ti 1.301 -0.482 0.899", "O 2.824 -0.232 1.973", "O 0.374 -1.594 1.762", "N -0.091 1.062 0.859", "Ti -1.088 1.455 -1.008", "O -2.112 -0.352 -0.514", "O -2.247 2.585 -0.653", "O 0.482 2.446 -1.530", "F -1.336 0.774 -2.750", "O -0.844 -2.438 -1.603", "O -2.244 -1.215 2.032", "O 2.493 1.160 -0.384", "H 2.012 -0.941 -1.422", "H 2.873 -0.729 2.804", "H -0.801 0.900 1.578", "H 0.369 1.943 1.109", "H -2.246 -0.628 0.433", "H 0.065 -2.096 -1.370", "H 0.497 3.395 -1.340", "H -1.710 -1.148 -0.965", "H -0.876 -2.452 -2.571", "H -1.272 -1.442 2.012", "H -2.706 -2.063 2.103", "H 2.998 1.767 0.177", "H 1.822 1.727 -0.863"], "saddle 2": ["O 0.985 -2.078 -0.820", "Ti 0.139 -1.755 0.859", "O 1.637 -1.144 1.694", "O -0.305 -3.225 1.882", "N -0.818 -0.100 1.043", "Ti -0.778 1.129 -1.754", "O -1.849 -0.163 -1.925", "O 1.006 0.570 -1.585", "O -1.362 2.489 -0.583", "F -0.764 2.011 -3.382", "O 2.439 1.247 0.594", "O -1.752 -2.183 -0.264", "O 0.569 3.256 1.289", "H 0.445 -2.488 -1.512", "H 2.065 -0.305 1.388", "H -1.200 -3.591 1.946", "H -0.437 0.714 1.523", "H 1.974 1.065 -0.268", "H 1.112 -0.400 -1.425", "H -2.168 2.365 -0.059", "H 3.353 1.469 0.362", "H -1.826 -0.003 0.932", "H -1.857 -1.466 -0.965", "H -1.780 -3.034 -0.728", "H -0.119 3.008 0.630", "H 1.288 2.611 1.126"], "the products' complex": ["O 1.815 -2.446 1.092", "Ti 1.126 -1.373 -0.298", "O 1.912 0.218 0.130", "O -0.140 -0.540 -1.518", "N -0.235 -3.186 -0.671", "Ti -1.130 2.688 0.590", "O -1.378 3.749 2.147", "O -1.909 1.254 1.022", "O 0.790 2.523 0.840", "F -2.206 3.790 -0.504", "O -0.510 -0.967 1.197", "O -0.509 2.013 -1.406", "O 2.315 -2.011 -1.603", "H 1.394 -3.236 1.458", "H -1.037 -0.113 1.123", "H -0.975 -0.965 -1.760", "H -0.557 -3.249 -1.640", "H -1.025 4.652 2.121", "H -1.070 -3.155 -0.081", "H 1.091 2.737 1.735", "H -0.191 -1.005 2.111", "H 0.240 -4.068 -0.465", "H -0.356 1.008 -1.468", "H 1.483 1.081 0.404", "H 2.246 -1.620 -2.488", "H -1.184 2.221 -2.070"]}, "run_times": ["search by a learned potential (OrbMol-v2) plus a model of solvation (26 atoms): 719 s on 32 vCPUs (AMD EPYC).", "convergence of saddles, with the descents to their ends, by B3LYP-D4 in C-PCM water, in PySCF, 3 runs (26 atoms): 953 to 1,161 s each on 16 vCPUs (Intel Xeon).", "relaxation of the lowest candidates by B3LYP-D4 in C-PCM water, in PySCF, 6 runs (26 atoms): 310 to 732 s each on 16 vCPUs (AMD EPYC, Intel Xeon).", "search by a learned potential (OrbMol-v2) plus a model of solvation, 9 runs (10 to 26 atoms): 38 to 1,571 s each on 16 vCPUs (AMD EPYC, Intel Xeon).", "vibrations by B3LYP-D4 in C-PCM water, in PySCF, 5 runs (26 atoms): 679 to 972 s each on 32 vCPUs (AMD EPYC, Intel Xeon).", "def2-TZVPD single points in PySCF, in four functionals in SMD water, and in ωB97M-V also in C-PCM and a vacuum, 9 runs (26 atoms): 735 to 1,171 s each on 8 vCPUs (AMD EPYC, Intel Xeon).", "relaxation of the lowest candidates by B3LYP-D4 in C-PCM water, in PySCF, 2 runs (16 atoms): 279 to 288 s each on 8 vCPUs (AMD EPYC).", "vibrations by B3LYP-D4 in C-PCM water, in PySCF, 2 runs (16 atoms): 328 to 346 s each on 16 vCPUs (AMD EPYC).", "def2-TZVPD single points in PySCF, in four functionals in SMD water, and in ωB97M-V also in C-PCM and a vacuum, 6 runs (2 to 16 atoms): 11 to 604 s each on 4 vCPUs (AMD EPYC, Intel Xeon).", "relaxation of the lowest candidates by B3LYP-D4 in C-PCM water, in PySCF, 4 runs (2 to 10 atoms): 12 to 149 s each on 4 vCPUs (AMD EPYC, Intel Xeon).", "vibrations by B3LYP-D4 in C-PCM water, in PySCF, 4 runs (2 to 10 atoms): 7 to 167 s each on 4 vCPUs (AMD EPYC, Intel Xeon).", "search by a learned potential (OrbMol-v2) plus a model of solvation, 3 runs (2 to 10 atoms): 11 to 238 s each on 4 vCPUs (AMD EPYC)."]}